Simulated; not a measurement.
{"formula": "La2Rh3IrSi4", "space_group": "P-4m2", "property": "relaxed structure and formation energy", "method": {"name": "r²SCAN", "program": "dft", "known_error": "On alloys and other crystals with few anions or none in our tests, it missed measured formation enthalpies by 0.05 eV per atom and volumes by 1.5% on average. Its competing phases and elements may have used any of our builds. Put on one zero, their energies agreed within 0.13 meV per atom in nine of ten, but about one magnetic run in fifty ended in another state."}, "notes": ["A learned potential took the relaxation's first steps, and DFT finished it. No distortion of lower symmetry was looked for, except any that an order of spins or orbitals brings, so the crystal may be unstable against one.", "The values with spin–orbit coupling rest on a further run, with no atom moved. All the others leave it out.", "The hull is built from a list of measured and predicted phases of these elements, in the same method. Most of those were relaxed by a learned potential and then loosely by DFT, which in a few left the potential's cell as it was.", "In our tests the cohesive energies of 22 transition metals missed by 0.4 eV per atom on average, and a compound carries its elements' errors in proportion.", "The states at the Fermi level are averaged over about 0.1 eV.", "A label such as Rh1 counts that element's sites, in the structure's order.", "The formation energy is relative to double hcp La, fcc Rh, fcc Ir and diamond Si."], "structure": {"cell": {"a": 4.193, "c": 9.984}, "sites": [["La", "2g", 0, 0.5, 0.2572], ["Rh", "1a", 0, 0, 0], ["Rh", "2g", 0, 0.5, 0.6252], ["Ir", "1b", 0.5, 0.5, 0], ["Si", "1c", 0.5, 0.5, 0.5], ["Si", "1d", 0, 0, 0.5], ["Si", "2g", 0, 0.5, 0.8744]], "relaxed_in": "r²SCAN", "before_relaxation": {"source": "a calculated one from the Alexandria database", "space_group": "P-4m2", "cell": {"a": 4.213, "c": 10.008}, "sites": [["La", "2g", 0, 0.5, 0.2574], ["Rh", "1a", 0, 0, 0], ["Rh", "2g", 0, 0.5, 0.6251], ["Ir", "1b", 0.5, 0.5, 0], ["Si", "1c", 0.5, 0.5, 0.5], ["Si", "1d", 0, 0, 0.5], ["Si", "2g", 0, 0.5, 0.8733]]}}, "values": {"formation_energy_eV_per_atom": -1.084, "energy_above_hull_meV_per_atom": 47, "cohesive_energy_eV_per_atom": 6.08, "band_gap_eV": 0.0, "states_at_fermi_level_per_eV_per_atom": 0.64, "unenhanced_sommerfeld_coefficient_mJ_per_K2_per_mol_of_atoms": 1.5, "density_g_per_cm3": 8.43, "volume_Å3_per_atom": 17.55, "magnetic_order": "none", "formation_energy_with_spin_orbit_eV_per_atom": -1.081, "band_gap_with_spin_orbit_eV": 0.0, "states_at_fermi_level_with_spin_orbit_per_eV_per_atom": 0.61, "dimensions_of_bonding": 3, "is_polar": false, "nearest_neighbours_Å": {"Ir–Si": 2.44, "Rh–Si": 2.44, "La–Rh": 3.19}, "neighbours": {"La": "6 Rh (4 at 3.19 and 2 at 3.32 Å), 8 Si (4 at 3.20 and 4 at 3.24 Å) and 2 Ir at 3.32 Å [1 more Si at 3.82 Å]", "Rh1": "4 Si at 2.44 Å, 4 Ir at 2.96 Å and 4 La at 3.32 Å", "Rh2": "5 Si (4 at 2.44 and 1 at 2.49 Å) and 4 La at 3.19 Å", "Ir": "4 Si at 2.44 Å, 4 Rh at 2.96 Å and 4 La at 3.32 Å", "Si1 and Si2": "4 Rh at 2.44 Å, 4 Si at 2.96 Å and 4 La at 3.20 Å", "Si3": "3 Rh (2 at 2.44 and 1 at 2.49 Å), 2 Ir at 2.44 Å and 4 La at 3.24 Å [1 more La at 3.82 Å]"}, "shortest_distances_of_other_pairs_Å": {"Rh–Rh": 3.88}, "lowest_mixture_of_other_formulas": [{"formula": "LaRh2Si2", "space_group": "I4/mmm", "share_of_atoms": 0.5, "formation_energy_eV_per_atom": -1.129, "structure_is_from": "the Materials Project"}, {"formula": "LaRhIrSi2", "space_group": "I-4m2", "share_of_atoms": 0.5, "formation_energy_eV_per_atom": -1.133, "structure_is_by_analogy": true}], "energy_above_that_mixture_meV_per_atom": 47}, "notes_on_the_results": {"notes": ["Another structure of this formula, one built by analogy with a form of Nd₂RuRh₃Si₄, in space group P-4m2 too but with its atoms arranged differently, lies 47 meV per atom below the crystal. That structure has a formation energy of −1.131 eV per atom and 17.6 Å³ per atom, and is listed with 10 atoms in its primitive cell. On its own mesh of k-points, that structure's gap is zero in r²SCAN.", "No lower state came from starting with parallel or opposed spins."]}, "run_times": {"relaxation_and_ground_state": ["The learned potential PET-MAD, first guess at the structure, which DFT may not use (10 atoms): 10 s on 4 vCPUs (Intel Xeon).", "r²SCAN single point, 10 runs: from 11 s (10 atoms, 216 k-points, light settings) to 54 s (20 atoms, 98 k-points, spin-polarised, light settings) on 4 vCPUs (Intel Xeon), summing to 4.8 min.", "r²SCAN single point, 2 runs (20 atoms, 108 k-points, spin-polarised, light settings): 24 to 41 s each on 16 vCPUs (Intel Xeon).", "r²SCAN relaxation, 2 runs (10 atoms): 9 s (256 k-points, 5 steps) and 19 s (486 k-points, 4 steps) on 16 vCPUs.", "r²SCAN single point with band energies (10 atoms, 256 k-points, bands at 126 k-points): 14 s on 16 vCPUs (Intel Xeon).", "r²SCAN single point with density of states (10 atoms, 147 k-points, 1,176-point k-mesh for the density of states): 21 s on 4 vCPUs (Intel Xeon).", "r²SCAN+SOC single point with density of states (10 atoms, 147 k-points, 1,176-point k-mesh for the density of states): 17 s on 16 vCPUs (AMD EPYC).", "Together these used 54 vCPU-minutes."]}}